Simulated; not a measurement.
{"material": "amorphous Si₆₂Al₃₈ oxynitride with 15% N", "nominal_atomic_percent": {"Al": 14.16, "N": 9.41, "O": 53.33, "Si": 23.1}, "how_its_cells_were_made": "The learned potential PET-MAD-S 1.6 cooled 6 melts of about 102 atoms (starting temperature 3800 to 4400 K) at 85 to 98 K/ps, with its pressure corrected to DFT's, to 45% of their starting temperature, and then to 300 K in a few ps. VASP, in r²SCAN+rVV10 without spin, then relaxed each glass's atoms and volume at 0 K. Springs kept the hot anions from pairing. So fast a quench leaves more disorder than a real glass has, and the composition may really crystallise or unmix.", "cell": "Number 1 of 6. One cell's values scatter about the glass's.", "atoms_in_the_cell": {"Al": 14, "N": 10, "O": 54, "Si": 24}, "structure": {"method": "A learned potential's quench, last relaxed in r²SCAN+rVV10 by our DFT code.", "cubic_cell_side_angstrom": 10.623, "positions_angstrom": {"Al": [[6.47, 8.8, 1.48], [3.39, 0.59, 4.86], [7.77, 7.34, 4.44], [5.4, 6.23, 3.39], [2.02, 0.48, 0.4], [4.66, 3.47, 5.26], [9.18, 2.63, 2.17], [7.48, 5.13, 1.06], [4.84, 8.92, 3.77], [4.43, 9.83, 7.65], [2.18, 3.89, 10.52], [2.06, 9.34, 2.49], [8.21, 3.28, 9.8], [7.1, 10.42, 9.21]], "N": [[0.61, 0.28, 9.73], [7.69, 7.59, 6.32], [7.55, 1.47, 8.52], [7.32, 7.03, 0.56], [1.93, 1.67, 4.71], [2.49, 7.11, 6.33], [8.51, 2.59, 6.47], [6.89, 5.73, 4.28], [4.85, 8.05, 0.43], [9.95, 0.15, 7.06]], "O": [[9.23, 2.17, 0.41], [9.47, 7.16, 4.16], [9.96, 7.26, 10.57], [3.67, 0.99, 0.58], [5.29, 5.57, 9.81], [8.27, 6.75, 8.7], [3.2, 3.16, 6.48], [4.05, 5.34, 7.52], [5.65, 5.62, 1.72], [1.4, 6.06, 4.13], [5.76, 3.14, 6.55], [8.51, 9.75, 4.79], [0.9, 8.14, 2.73], [10.36, 0.49, 4.19], [10.39, 7.39, 7.27], [7.46, 4.07, 8.43], [6.27, 9.72, 7.74], [3.74, 9.81, 9.21], [4.78, 3.16, 8.89], [3.97, 5.04, 4.66], [9.02, 4.78, 0.07], [3.22, 9.77, 3.82], [1.54, 9.26, 7.71], [1.45, 0.4, 2.22], [0.18, 2.64, 2.73], [0.51, 8.99, 5.4], [3.8, 3.9, 0.55], [9.21, 5.25, 6.72], [10.25, 5.84, 2.14], [4.86, 7.85, 7.52], [2.44, 9.23, 0.7], [8.24, 9.2, 9.7], [0.48, 3.45, 6.18], [6.66, 3.67, 0.19], [7.88, 9.64, 2.18], [2.25, 3.85, 8.78], [6.27, 7.89, 3.15], [6.16, 10.55, 0.06], [1.3, 2.37, 0.24], [9.94, 2.46, 8.74], [8.24, 1.48, 3.05], [1.62, 1.35, 7.45], [5.11, 9.9, 2.19], [6.43, 0.35, 4.13], [9.13, 4.06, 4.46], [3.86, 0.17, 6.43], [6.41, 3.24, 4.1], [5.52, 8.84, 5.37], [2.97, 7.32, 9.17], [8.07, 4.05, 2.33], [5.73, 1.78, 1.94], [1.1, 5.2, 0.13], [3.89, 7.25, 3.76], [4.48, 1.93, 4.28]], "Si": [[0.17, 6.84, 3.31], [1.07, 8.1, 6.66], [7.64, 4.34, 3.9], [3.6, 3.84, 7.97], [7.06, 2.89, 7.43], [10.59, 1.8, 10.11], [9.54, 3.86, 6.01], [1.7, 2.39, 6.2], [3.49, 8.55, 10.2], [2.87, 6.33, 4.76], [5.62, 6.63, 0.35], [5.12, 4.0, 10.27], [9.04, 1.49, 7.63], [0.86, 1.39, 3.45], [6.29, 8.39, 6.69], [0.82, 0.05, 8.05], [5.08, 0.53, 1.12], [10.32, 5.77, 0.52], [8.88, 6.75, 7.21], [8.47, 7.64, 10.03], [9.98, 10.14, 5.42], [5.95, 1.78, 3.52], [7.91, 10.58, 3.47], [3.55, 6.86, 7.71]]}}, "density": {"method": "The volume that VASP's r²SCAN+rVV10 gave after the learned potential's quench.", "known_error": "It was 4% from the measured density (root mean square) in 45 oxide glasses and dense films.", "g_per_cm3": 2.85}, "thermal_conductivity": {"method": "Calculated by the harmonic theory of Allen and Feldman, in r²SCAN+rVV10 without spin, by our plane-wave PAW DFT code. That relaxed the cell's atoms again at its volume, to 0.003 eV/Å, and found its force constants by perturbation theory, at 500 eV and Γ. They were interpolated to 4×4×4 wavevectors, with the long-ranged forces of the Born charges. A mode's diffusivity sums its couplings to the others by the heat flux, and we gave that sum's delta function a Gaussian's standard deviation of 1.5 meV, which is four spacings of the lower half of the modes. The modes have Bose–Einstein statistics, and the structure is frozen at every temperature. Anharmonicity, the long free paths of sound waves, any electrons' heat and a film's interfaces are left out.", "known_error": "It usually reads low, and it failed its check on films. For about 55 bulk oxide glasses at room temperature, it gave a median 0.8 of the measured value, and 0.65 to 1.1 for eight in ten. About a quarter of those were measured as diffusivities, which we multiplied by our own heat capacities. For 19 oxide and nitride films the median was 0.8 too, but that range was 0.5 to 1.6, and it predicted the changes between one laboratory's films no better than assuming none. In–Zn and In–Ga–Zn oxides read 0.45 to 0.75, and no oxide of Hf or Zr could be checked. Other temperatures are nearly unchecked, and the cold values can be much lower still, as Si₃N₄'s was at 100 K.", "at_300_k_w_per_m_k": 1.18, "along_x_y_and_z_at_300_k_w_per_m_k": [1.31, 1.06, 1.18], "by_temperature_w_per_m_k": {"100 K": 0.506, "150 K": 0.76, "200 K": 0.946, "250 K": 1.08, "300 K": 1.18, "400 K": 1.32, "500 K": 1.4, "600 K": 1.45}}, "dielectric_response": {"method": "Perturbation theory in r²SCAN+rVV10 by our DFT code, on a shifted 2×2×2 mesh, with the ions' part from the harmonic modes at Γ. One soft mode can dominate that part in a cell.", "known_error": "These weren't themselves checked against measurements. In 356 oxide cells both constants were a median 2% above those of a method in VASP, whose static constant erred by about 25% against measured oxides. That one was 1.6 to 1.8 times too high for five of nine films with much La or Zr, and only 0.4 to 0.6 of the four highest measured constants, those of Nb₂O₅, SrTa₂O₆, LaLuO₃ and a bismuth borate.", "electronic_dielectric_constant": 2.76, "static_dielectric_constant": 7.36, "mean_born_charges_e": {"Al": 2.85, "N": -2.05, "O": -1.78, "Si": 3.2}}, "run_times": ["r²SCAN+rVV10 relaxation, perturbation theory with a field and Allen–Feldman sums in our DFT code (102 atoms): 342 s on 16 vCPUs (AMD EPYC)."]}